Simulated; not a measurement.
{"formula": "FeAlCrO4", "space_group": "C2/c", "property": "effective masses", "method": {"name": "r²SCAN+U without spin–orbit coupling or phonons, as the bare bands' conductivity masses, averaged over each edge's carriers at 300 K", "program": "The DFT code and BoltzTraP2 26.3.1"}, "notes": ["A carrier's mass is the harmonic mean over directions.", "The distance to the next band is the least at one k-point, among the states within 0.1 eV of the edge.", "A density-of-states mass is that of one band with both spins which would hold as many carriers.", "The moments are held in their order, which a real crystal may have lost at 300 K. Another order, even of nearly the same energy, can halve or double a heavy mass.", "These masses can depend strongly on the U, and with the same U two codes differed by a quarter in one of our tests. Real carriers in such a crystal may hop as small polarons, which are left out.", "Coordinates of k are in the reciprocal axes of the conventional cell.", "The remaining notes are on the crystal's structure and ground state.", "In our tests on oxides, the gap in r²SCAN with a U missed measured ones by 0.5 eV on average, and was about as often too wide as too narrow.", "r²SCAN+U can choose the wrong magnetic order, or give one to a crystal that really has none.", "With a U, an order of the d orbitals can distort a crystal far more than it really does."], "caution": "Some of these results are doubtful; see the notes after them.", "structure": {"cell": {"a": 8.212, "b": 8.219, "c": 5.785, "beta": 133.56}, "sites": [["Fe", "4e", 0, 0.3827, 0.25], ["Al", "4a", 0, 0, 0], ["Cr", "4c", 0.25, 0.25, 0], ["O", "8f", 0.004, 0.2309, 0.5265], ["O", "8f", 0.2136, 0.008, 0.9598]], "relaxed_in": "r²SCAN+U (U = 2.5 eV on Fe and 1 eV on Cr)", "starting_structure": "a calculated one from the Materials Project"}, "values": {"electron_mass_mₑ": 1.1, "electron_masses_by_direction_mₑ": {"along b": 0.74, "normal to the bc plane": 1.1, "along c": 1.7}, "electron_density_of_states_mass_mₑ": 0.69, "effective_density_of_conduction_states_at_300_K_per_cm3": 1.4e+19, "conduction_bottom_at": "zone-boundary point k = (0, 1, 0)", "distance_to_the_next_conduction_band_of_its_spin_eV": 0.18, "distance_to_the_conduction_bottom_of_the_other_spin_eV": 0.65, "hole_mass_mₑ": 6.8, "hole_masses_by_direction_mₑ": {"at 11° from a": 4.2, "at 11° from the normal to the ab plane": 7.5, "along b": 15}, "hole_density_of_states_mass_mₑ": 8.0, "effective_density_of_valence_states_at_300_K_per_cm3": 5.6e+20, "valence_top_at": "near k = (0.43, 0.22, 0.21)", "distance_to_the_next_valence_band_of_its_spin_eV": 0.01, "distance_to_the_valence_top_of_the_other_spin_eV": 1.22}, "ground_state": {"method": "r²SCAN+U", "program": "dft", "energy_above_hull_meV_per_atom": 0, "magnetic_order": "ferrimagnetic"}, "notes_on_the_results": {"notes": ["The remaining notes are on the crystal's structure and ground state.", "The crystal's relaxation began in space group Imma with 14 atoms in the primitive cell, and didn't keep that symmetry."], "on_the_method": {"known_error": "We have no test on magnets or on bands as narrow as its holes', whose masses depend strongly on the functional and the U, and whose real carriers often hop as small polarons."}}, "run_times": {"this_property": ["r²SCAN+U single point with band energies, 6 runs (14 atoms, 300 k-points, spin-polarised): from 15 s (bands at 1 k-point) to 30 s (bands at 320 k-points) on 16 vCPUs (AMD EPYC), summing to 2.4 min.", "BoltzTraP2, band interpolation and Boltzmann transport (14 atoms, 4 bands, 597 irreducible k-points): 11 s on 4 vCPUs (AMD EPYC).", "Together these used 39 vCPU-minutes."]}}